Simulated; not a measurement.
{"formula": "Co3Sn2Se2", "space_group": "R-3m", "property": "orbital make-up of the electronic states", "method": {"name": "r²SCAN, with Löwdin's projections of the states", "program": "our DFT code", "known_error": "In our tests on 61 crystals, our DFT code and VASP agreed within 0.05 eV on a centre and 1 point on a share nine times in ten, but another choice of orbitals often changes a share by 10 to 60% of itself, and typically moves a centre by 0.1 eV, or by 0.3 for an early metal's d and 0.7 for a metal's p."}, "notes": ["Our DFT code projects the states on free atoms' orbitals, made orthogonal by Löwdin's method, and our own script averages over energy, so counts and shares are approximate.", "A shell's centre is the mean energy of the middle 80% of its filled states, over all its element's atoms, and its marks are the means around their 10% and 90% points. Its count includes its share of the bonds, so a formally empty shell has one too.", "Energies are from the Fermi level, and states are counted down to −12 eV, or −17 for Sn 5s, Sn 5p and Se 4p. A shell may have gaps between its marks, so its centre is a mean and needn't be a level. Weight in a distant band can pull a mark far out, and the centre too.", "Densities of states are of both spins, and are converged to about 5%, except beside narrow peaks and in dips. Those at the Fermi level are averaged over about 0.1 eV, so beside a steep edge they take in its tail.", "The rest of the states lies in shells that aren't named, such as most elements' outer s, or in no orbital, as between the atoms. Most metals' empty p shells aren't projected on, so their neighbours' counts and shares take in part of that weight.", "These states are calculated without spin–orbit coupling, which would split Se 4p and Sn 5p.", "The remaining notes are on the crystal's structure and ground state.", "r²SCAN can give a metal moments that are too large, or that the real one lacks, and can choose the wrong order.", "r²SCAN puts the magnetic metals Cr, Fe and Co too low in energy beside many of their compounds, so this crystal's energy above the hull may be too high."], "structure": {"cell": {"a": 5.424, "c": 13.614}, "sites": [["Co", "9d", 0.5, 0, 0.5], ["Sn", "3a", 0, 0, 0], ["Sn", "3b", 0, 0, 0.5], ["Se", "6c", 0, 0, 0.2861]], "relaxed_in": "r²SCAN", "starting_structure": "a calculated one from the Alexandria database"}, "values": {"filled_shells": {"Co 3d": {"electrons_per_atom": 8.0, "centre_eV": -1.69, "lower_mark_eV": -3.9, "upper_mark_eV": -0.6}, "Sn 5s": {"electrons_per_atom": 1.6, "centre_eV": -7.53, "lower_mark_eV": -9.3, "upper_mark_eV": -3.4}, "Sn 5p": {"electrons_per_atom": 2.5, "centre_eV": -3.71, "lower_mark_eV": -8.8, "upper_mark_eV": -1.2}, "Se 4p": {"electrons_per_atom": 4.4, "centre_eV": -4.63, "lower_mark_eV": -7.6, "upper_mark_eV": -1.7}}, "states_at_the_fermi_level_per_eV_per_atom": 0.31, "mean_states_per_eV_per_atom_in_ranges_from_the_fermi_level": {"−1.5 to 0 eV": 1.32, "−0.3 to 0 eV": 0.42, "0 to 0.3 eV": 0.37, "0 to 1.5 eV": 0.46}, "shares_at_the_fermi_level_percent": {"Co 3d": 68, "Se 4p": 15, "Sn 5p": 8, "Sn 5s": 6, "the rest": 3}, "states_at_the_fermi_level_per_eV_per_atom_of_its_element": {"Co 3d": 0.48, "Sn 5s": 0.066, "Sn 5p": 0.084, "Se 4p": 0.17}}, "ground_state": {"method": "r²SCAN", "program": "our DFT code", "energy_above_hull_meV_per_atom": 155, "magnetic_order": "ferromagnetic"}, "notes_on_the_results": {"notes": ["Within 1.5 eV of the Fermi level the density of states, per eV and atom and averaged over about 0.1 eV, is highest (2.20) at −1.15 eV. It stays above half of that from −1.33 to −0.38 eV. Within 1.5 eV of the Fermi level it is lowest (0.29) at +0.40 eV."]}, "run_times": {"this_property": ["Our DFT code, r²SCAN single point with density of states (7 atoms, 8×8×8 k-mesh, 15×15×15 k-mesh for the density of states, spin-polarised): 27 s on 16 vCPUs (AMD EPYC)."]}}